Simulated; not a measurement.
{"property": "adsorption energy", "adsorbate": "WF6", "adsorbate_name": "tungsten hexafluoride", "adsorbate_formula": "F6W", "surface": "a free monolayer of h-BN", "series": ["Adsorption of compounds of W on a free monolayer of h-BN, changing the ligands", "Adsorption of the compounds MF6 on a free monolayer of h-BN, changing the central atom M", "Adsorption of WF6 on layered materials, changing the material"], "definition": "The energy of the slab with one adsorbate, less those of the relaxed clean slab and the free adsorbate, so that a negative one means binding. It has no zero-point, thermal or spin–orbit term.", "method": "Plane-wave PAW DFT, with a dipole correction and Gaussian smearing of 0.01 eV, extrapolated to none. r²SCAN+rVV10 relaxed the slabs at a cutoff of 570 eV with the Γ point. rev-vdW-DF2, RPBE-D3, HSE06-D3 and ωB97M-V are self-consistent single points on those structures, at 510 eV (570 for ωB97M-V). D3 is the dftd3 library's, with zero damping for RPBE and Becke–Johnson damping for HSE06. The free adsorbate is in a box, at Γ. The DFT code's cutoffs are the middle of a smooth edge, and its single points have its search for lower electronic states. The slab's runs have no spin, and that with the adsorbate was tested for a magnetic state.", "slab": "The sheet has the bulk crystal's lattice, and one atom is held so that it can't drift. Its cell has 25 B and 25 N, and one adsorbate on one side, which is 0.74 per nm².", "search": "The learned potential PET-MAD with D3 and another learned potential proposed poses from 240 starts and 48 further moves. DFT took a few steps in 10 trials, and went on to relax 4. The search was for the whole molecule, and didn't look for its reactions, whose products may lie much lower. Starts were put in contact, so a barrier may lie between the gas and a structure here.", "known_errors": "Against 9 measured energies of hydrocarbons, N₂ and CO on graphite or graphene, r²SCAN+rVV10 passed our check. It missed them by 0.01 eV on average (3% of their mean), and changes between like cases by 0.02 eV (7%). The other methods' errors in the energies were 6% in rev-vdW-DF2 and 6% in RPBE-D3. None of those adsorbates had F or W, so this case counts as unchecked. In 76 adsorptions of molecules on silicon and, less often, its oxide and nitride, mostly weak ones, the mean differences from our values corrected to CCSD(T) were 8% (0.05 eV) for r²SCAN+rVV10, 10% for rev-vdW-DF2, 12% for ωB97M-V, 15% for RPBE-D3 and 17% for HSE06-D3. In 70 random cases, two searches that were at least as thorough as this one differed by over 0.05 eV in five (by up to 1.2 eV, or about 50%), and in a sixth only one of them found a minimum with the molecule whole. So a lower structure is missed in a few per cent or more. In 25 cases, 1.3 to 2 times the area moved the energy by 0.02 eV on average (1%), and 0.19 at most. In 27 cases on nine crystalline faces, a slab half as thick again moved it by 0.01 eV on average (1%) and 0.08 at most, but on rutile TiO₂(110) the thickness moved it by up to 0.3 eV (12%).", "adsorption_energy_eV": {"r²SCAN+rVV10": -0.28, "rev-vdW-DF2": -0.22, "RPBE-D3": -0.25, "HSE06-D3": -0.3, "ωB97M-V": -0.28}, "agreement": "The 5 functionals agree on the sign. They span 0.08 eV, or 29% of r²SCAN+rVV10's value.", "in_r²SCAN+rVV10": {"geometry": {"about": "A bond here is a distance within 0.4 Å of the sum of two covalent radii, or 0.3 Å with H.", "binding": "No atom of it is within bonding distance of the surface, and it has no ordinary hydrogen bond.", "pair_that_comes_nearest_to_a_bond_ang": {"adsorbate W to surface B": 4.0}, "height_of_its_lowest_F_over_the_outermost_B_and_N_ang": 2.88, "its_most_changed_bonds_free_and_adsorbed_ang": {"W–F": [[1.838, 1.839], [1.838, 1.839], [1.838, 1.839], [1.838, 1.838]]}, "largest_move_in_the_slab_but_for_H_ang": {"N": 0.03}, "shortest_distance_to_its_periodic_images_ang": 9.9}, "parts_of_the_energy_eV": {"straining_the_slab": 0.0, "straining_the_adsorbate": 0.0, "joining_the_two_in_those_shapes": -0.28}, "rVV10's_term_within_the_whole_eV": -0.19, "bader_charges_e": {"net_on_the_adsorbate's_atoms": -0.03}, "dipole_of_the_free_adsorbate_debye": 0.0, "shift_of_the_vacuum_level_on_adsorption_eV": 0.0, "structure": {"about": "In Å, from the slab's nearest atom, with z along the outward normal.", "cell_ang": [[12.503, 0.0, 0.0], [-6.251, 10.828, 0.0], [0.0, 0.0, 21.0]], "adsorbate": ["W -1.20 2.15 3.99", "F -2.47 1.35 5.06", "F 0.08 2.94 2.93", "F -1.17 0.66 2.91", "F 0.13 1.41 5.03", "F -2.53 2.88 2.95", "F -1.23 3.63 5.07"], "nearest_atoms_of_the_slab": ["B 0.00 0.00 0.00", "N 1.25 3.61 0.01", "B 0.00 4.33 0.02", "N -1.25 -0.72 0.00", "N 0.00 1.44 0.00", "B 1.25 2.17 0.01", "B -3.75 2.17 0.03", "B -2.50 0.00 0.01", "N -3.75 3.61 0.02", "B -2.50 4.33 0.03", "N -1.25 3.61 0.01", "N -2.50 1.44 0.01", "B -1.25 2.17 0.00"]}}, "orbital_levels_from_the_vacuum_eV": {"about": "A thin slab's edges differ from a thick crystal's, and may be those of either face. An empty level within 1.2 eV of the vacuum is left out.", "r²SCAN+rVV10": {"clean_slab_over_the_whole_zone": {"highest_filled": -6.03}, "free_adsorbate": {"highest_filled": -11.17, "lowest_empty": -5.23}, "clean_slab_on_the_mesh": {"highest_filled": -6.44}, "with_the_adsorbate_on_the_mesh": {"highest_filled": -6.44, "lowest_empty": -5.25, "shares_of_those_on_the_adsorbate": [0.0, 1.0]}}, "HSE06": {"clean_slab_over_the_whole_zone": {"highest_filled": -6.57}, "free_adsorbate": {"highest_filled": -12.37, "lowest_empty": -4.98}, "clean_slab_on_the_mesh": {"highest_filled": -7.0}, "with_the_adsorbate_on_the_mesh": {"highest_filled": -7.0, "lowest_empty": -4.99, "shares_of_those_on_the_adsorbate": [0.0, 1.0]}}}, "runs_below": "They are those on the slab with its adsorbate, and any that ran out of memory. The references' had like inputs, and are left out with their warnings. The first steps were stopped after six on purpose, which the DFT code can call a failure.", "run_times": ["relaxations with a learned potential, and not DFT (57 atoms): 17 s on one shared H100.", "search for poses with the learned potential PET-MAD-S 1.6.0 and D3 (57 atoms): 763 s on 16 vCPUs (AMD EPYC).", "r²SCAN+rVV10 first steps from several poses in the DFT code, 3 runs (57 atoms): 101 to 214 s each on 8 vCPUs (AMD EPYC).", "r²SCAN+rVV10 relaxation, 3 runs (57 atoms): 23 to 51 s each on 8 vCPUs (AMD EPYC).", "r²SCAN+rVV10 single point, 2 runs (57 atoms): 86 to 117 s each on 8 vCPUs (AMD EPYC).", "rev-vdW-DF2 and RPBE single points (57 atoms): 30 s on 8 vCPUs (AMD EPYC).", "HSE06 single point (57 atoms): 13 s on one H200.", "ωB97M-V single point (57 atoms): 18 s on one H200."]}